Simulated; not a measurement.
{"subject": "Diffusion of one Mo adatom on Au(111) under 3% of biaxial tension", "series": ["Adatoms on Au(111) under 3% of biaxial tension, in which the adatom changes", "Mo adatoms on Au(111), under strain, in which the biaxial strain changes"], "substrate": "The cell has Au₆₄ and one adatom, in 11.95 × 11.95 Å at 60°, and is 22.6 Å high. It was cut from the fcc crystal (a = 4.101 Å in r²SCAN+rVV10), with close-packed rows along x, and its lowest 32 atoms are held. The clean slab was relaxed in each semilocal method, also from one random shake, which found nothing lower by over 0.02 eV. The lowest site's slab was also relaxed without its adatom. That found nothing lower in r²SCAN+rVV10, PBEsol and RPBE, though in RPBE the whole top layer has moved with the adatom on it, which may depend on the cell's size. No other reconstruction was tried, whatever the real face does.", "method": {"r²SCAN+rVV10": "Plane-wave PAW in the DFT code, with a cutoff of 450 eV (the middle of a smooth one), 3 × 3 k-points centred on Γ, Gaussian smearing of 0.15 eV extrapolated to zero, and a dipole correction. Spin is collinear, with a free moment. Each site and saddle is converged to 0.03 eV/Å on DFT's own forces, and each saddle's DFT curvature along its path is negative or nearly zero, unless a doubt says otherwise. Forces had an SCF tolerance of 1e-6 eV an atom, which is looser than the default. Each energy had the default, and the program's search for lower electronic states.", "PBEsol": "Converged in the same way at its own lattice constant (-0.4%), with a cutoff of 420 eV. r²SCAN+rVV10's points didn't give its barriers, so it had a search of its own, from those paths.", "RPBE": "Converged in the same way at its own lattice constant (+2.4%), with a cutoff of 420 eV. r²SCAN+rVV10's points didn't give its barriers, so it had a search of its own, from those paths.", "search": "The learned potential PET-MAD-S v1.6.0 and then PET-OMat-S v1.0.0, corrected to this case's 21 r²SCAN+rVV10 points, proposed the structures. From 6 unlike places it found 2 sites and traced 1 path between sites, and 4 exchanges with one surface atom, of which DFT followed the lowest if it came within about 0.6 eV of the hops. Every energy here is DFT's, but which sites a saddle joins, and the stability of each point in other directions, rest on that corrected potential.", "left_out": "The energies have no zero-point or thermal part, and no spin–orbit coupling. The cell is neutral, and the surface has no defects but those named."}, "known_errors": ["No measurement on a strained, capped, alloyed or partly covered metal was compared. Against 87 measured barriers on flat faces, mostly of metals, r²SCAN+rVV10's median error is 26% (0.08 eV), more often too high than too low, which misses our mark of 20%. Between cases that share an adatom or a substrate and differ by over 0.1 eV, it has the right order in 169 of 186 pairs, with a mean error of 47% of the mean difference. The measurements have errors too, and those of different laboratories sometimes differ severalfold. On the 67 that all three have, the median errors are 25% in r²SCAN+rVV10, 26% in PBEsol and 19% in RPBE.", "Against 26 measured adsorption energies of metal atoms, nearly all on metals, r²SCAN+rVV10's median error is 26% (0.53 eV; always guessing the measured median gives 15%), and it binds too strongly in 21. That misses our mark of 10%.", "A harder search from other starts, begun on another potential, was made for 24 random cases of this sort. It changed none of 31 barriers by over 0.03 eV, and 2 more had a value in only one of the searches. Rearranged structures are only met by chance, and it met one over 0.1 eV below the usual search's lowest in 1 of those cases. In one its lowest site was 1.6 eV (20%) higher.", "In 15 random cases on flat metals, two more layers with a finer k-mesh and more vacuum changed barriers by a mean of 0.01 eV (2% of their mean size) and at most 0.03 eV, and adsorption energies by a mean of 0.04 eV (1% or less of their mean size) and at most 0.14 eV. In 1 case the larger cell gave no barrier. In one more the two cells' lowest sites were unlike structures, 2.8 eV apart.", "In 11 random cases on flat metals, a wider cell changed barriers by a mean of 0.01 eV (3% of their mean size) and at most 0.07 eV, and adsorption energies by a mean of 0.04 eV (1% of their mean size) and at most 0.11 eV. In one more the two cells' lowest sites were unlike structures, 1.1 eV apart."], "meanings": "An adsorption energy is from the clean slab and the free atom, and is negative where the atom binds. A barrier for hopping is the highest saddle on the lowest route that was found from the adatom's lowest site to a copy of it, less that site's energy. A structure counts as rearranged, and not as a site, if an atom of the slab has left its place, or if the adatom lies over 2 Å below where it would touch the slab from above (by covalent radii). In an exchange the adatom takes a surface atom's place, and that atom becomes the adatom. Its barrier also counts from the lowest site.", "doubts": ["Some of these results are doubtful; see the notes after them."], "energies_eV": {"barrier for hopping, in the easiest direction": {"r²SCAN+rVV10": 0.08, "PBEsol": 0.115, "RPBE": 0.673}, "barrier for exchange with a surface atom": {"r²SCAN+rVV10": 0.318, "PBEsol": 0.208, "RPBE": 0.028}, "adsorption energy": {"r²SCAN+rVV10": -2.687, "PBEsol": -3.11, "RPBE": -2.822}, "energy after an exchange, from the adatom's lowest site": {"r²SCAN+rVV10": -1.135}, "adsorption energy in the rearranged structure": {"r²SCAN+rVV10": -3.78}}, "agreement_between_methods": ["The barrier for hopping spans 0.593 eV among these 3 methods, or 205% of their mean size.", "The adsorption energy spans 0.423 eV among these 3 methods, or 15% of their mean size.", "Of the easiest hop and exchange, the easiest hop is lower in r²SCAN+rVV10 and PBEsol, while exchange is lower in RPBE.", "They agree on the sign of each energy that more than one of them gives."], "rates_per_second": {"about": "At 25, 100, 250 and 400 °C, for crossing one copy of that saddle from the site that its barrier counts from, by transition-state theory with no tunnelling or recrossing. Every method takes r²SCAN+rVV10's prefactors, which treat the adatom alone, on a held slab, as a quantum harmonic oscillator. The prefactors haven't been checked against measurements, and an error of 0.1 eV in a barrier changes a rate 49-fold at 25 °C and 5.6-fold at 400 °C.", "hopping, in the easiest direction": {"prefactor": "2.3e12, 2.3e12, 2.3e12, 2.3e12 (from vibrations of 3.0, 3.0 and 3.7 THz at the site, and 3.7 and 3.9 THz across the saddle)", "note": "The barrier is under 3 kT from 100 °C in r²SCAN+rVV10, and from 250 °C in PBEsol. The motion is then no longer by separate hops, and the rate is only a scale.", "r²SCAN+rVV10": "1.0e11, 1.9e11, 4.0e11, 5.9e11", "PBEsol": "2.7e10, 6.5e10, 1.8e11, 3.2e11", "RPBE": "9.8e0, 1.9e3, 7.7e5, 2.1e7", "fastest_over_slowest": "1.1e10, 1.0e8, 5.2e5, 2.8e4"}, "exchange with a surface atom": {"prefactor": "2.3e12, 2.3e12, 2.3e12, 2.3e12 (assumed to be that for hopping in the easiest direction, so these rates may be tenfold off or more)", "note": "The barrier is under 3 kT from 25 °C in RPBE. The motion is then no longer by separate hops, and the rate is only a scale.", "r²SCAN+rVV10": "9.8e6, 1.2e8, 2.0e9, 9.7e9", "PBEsol": "7.1e8, 3.6e9, 2.3e10, 6.5e10", "RPBE": "7.9e11, 9.8e11, 1.3e12, 1.4e12", "fastest_over_slowest": "8.0e4, 8.3e3, 6.2e2, 1.5e2"}}, "routes_in_r²SCAN+rVV10": {"barrier for hopping, in the easiest direction": "Routes of this height span the whole plane. On the corrected potential one of them has 2 moves, of 1.7 and 1.7 Å, and advances by (1.5, -2.6) Å.", "barrier for exchange with a surface atom": "On the corrected potential the Au atom that is pushed out ends 3.5 Å from where the adatom was."}, "sites_and_saddles_in_r²SCAN+rVV10": {"lowest site": {"place": "an fcc hollow (above no atom of the second layer)", "nearest_neighbours_A": "3 Au at 2.67", "height_over_the_clean_slab's_outermost_atom_A": 1.8, "most_displaced_atom_of_the_slab": "Au, by 0.30 Å", "adatom's_Bader_charge_e": 0.74, "adatom's_Hirshfeld_moment_muB": 3.93, "cell's_moment_muB": 4.47, "change_in_the_work_function_eV": -0.52, "atoms_around_the_adatom_A": "Mo 0.00 0.00 0.00; Au -0.01 2.02 -1.75; Au 1.75 -1.02 -1.75; Au -1.75 -1.01 -1.75; Au 2.95 1.70 -1.78; Au 0.00 -3.41 -1.78; Au -2.96 1.70 -1.78"}, "saddle of the hop": {"energy_over_the_lowest_site_eV": 0.08, "place": "a bridge", "nearest_neighbours_A": "2 Au at 2.64, 1 Au at 2.95, 1 Au at 3.06", "height_over_the_clean_slab's_outermost_atom_A": 1.87, "most_displaced_atom_of_the_slab": "Au, by 0.36 Å", "adatom's_Bader_charge_e": 0.72, "adatom's_Hirshfeld_moment_muB": 4.04, "cell's_moment_muB": 4.66, "change_in_the_work_function_eV": -0.54, "adatom's_rough_share_of_the_motion_along_the_path": 0.73, "atoms_around_the_adatom_A": "Mo 0.00 0.00 0.00; Au 1.04 1.53 -1.88; Au -0.80 -1.67 -1.88; Au -2.05 1.19 -1.75; Au 2.18 -1.26 -1.75; Au -0.62 0.36 -4.09"}, "saddle of the exchange": {"energy_over_the_lowest_site_eV": 0.318, "nearest_neighbours_A": "1 Au at 2.54, 2 Au at 2.58", "height_over_the_clean_slab's_outermost_atom_A": 1.11, "most_displaced_atom_of_the_slab": "Au, by 1.13 Å, with its neighbours 1 Mo at 2.54, 1 Au at 2.60, 1 Au at 2.62, 1 Au at 2.82 Å", "adatom's_Bader_charge_e": 0.92, "adatom's_Hirshfeld_moment_muB": 3.31, "cell's_moment_muB": 4.06, "change_in_the_work_function_eV": -0.08, "adatom's_rough_share_of_the_motion_along_the_path": 0.25, "atoms_around_the_adatom_A": "Mo 0.00 0.00 0.00; Au 0.01 -2.51 -0.37; Au 1.98 1.24 -1.09; Au -1.97 1.28 -1.07; Au -2.54 -1.45 -0.93; Au -0.01 0.10 -3.17; Au 2.65 -1.51 -0.97; Au -0.01 3.40 -1.08"}, "end of the exchange": {"energy_over_the_lowest_site_eV": -1.135, "nearest_neighbours_A": "1 Au at 2.64, 1 Au at 2.81, 2 Au at 2.85, 2 Au at 2.89, 2 Au at 2.96", "height_over_the_clean_slab's_outermost_atom_A": 0.01, "most_displaced_atom_of_the_slab": "Au, by 2.60 Å, with its neighbours 1 Mo at 2.64, 2 Au at 2.70 Å", "place": "in the place of the atom that it pushed out", "adatom's_Bader_charge_e": 1.04, "adatom's_Hirshfeld_moment_muB": 2.85, "cell's_moment_muB": 3.56, "change_in_the_work_function_eV": -0.15, "atoms_around_the_adatom_A": "Mo 0.00 0.00 0.00; Au 0.00 -1.81 1.93; Au 0.00 1.63 -2.29; Au -1.47 -0.95 -2.25; Au 1.47 -0.95 -2.25; Au -1.48 2.48 0.03; Au 1.49 2.48 0.02; Au -2.96 -0.04 0.02; Au 2.96 -0.04 0.02; Au 1.68 -2.72 0.01; Au -1.68 -2.72 0.02; Au -2.98 1.65 -2.29; Au 2.99 1.65 -2.29; Au 0.00 -3.51 -2.24"}, "other site 1": {"energy_over_the_lowest_site_eV": 0.016, "place": "an hcp hollow (above an atom of the second layer)", "nearest_neighbours_A": "1 Au at 2.65, 2 Au at 2.66", "height_over_the_clean_slab's_outermost_atom_A": 1.69, "most_displaced_atom_of_the_slab": "Au, by 0.37 Å", "adatom's_Bader_charge_e": 0.76, "adatom's_Hirshfeld_moment_muB": 3.89, "cell's_moment_muB": 4.54, "change_in_the_work_function_eV": -0.43, "atoms_around_the_adatom_A": "Mo 0.00 0.00 0.00; Au 1.80 1.04 -1.64; Au -0.01 -2.09 -1.64; Au -1.81 1.04 -1.64; Au 2.94 -1.70 -1.66; Au -0.01 3.41 -1.66; Au -2.96 -1.71 -1.66; Au -0.01 0.00 -3.81"}, "rearranged structure": {"energy_over_the_lowest_site_eV": -1.092, "nearest_neighbours_A": "1 Au at 2.63, 2 Au at 2.83, 1 Au at 2.84, 2 Au at 2.91, 1 Au at 2.95, 1 Au at 2.96, 2 Au at 3.14", "height_over_the_clean_slab's_outermost_atom_A": 0.01, "most_displaced_atom_of_the_slab": "Au, by 2.61 Å, with its neighbours 1 Mo at 2.63, 2 Au at 2.72 Å", "adatom's_Bader_charge_e": 1.05, "adatom's_Hirshfeld_moment_muB": 2.8, "cell's_moment_muB": 3.5, "change_in_the_work_function_eV": -0.12, "atoms_around_the_adatom_A": "Mo 0.00 0.00 0.00; Au -1.51 -0.87 1.97; Au 1.43 -0.88 -2.28; Au -0.05 1.67 -2.28; Au -1.54 -0.89 -2.22; Au 1.44 2.52 0.02; Au 2.91 -0.01 0.02; Au 1.46 -2.57 0.02; Au -1.50 2.55 0.02; Au -1.49 -2.76 0.02; Au -3.14 0.09 0.02; Au 2.94 1.70 -2.30; Au -0.04 -3.48 -2.29; Au -3.03 1.70 -2.29"}}, "in_the_other_searches": {"PBEsol": {"lowest site": {"place": "an hcp hollow (above an atom of the second layer)", "nearest_neighbours_A": "3 Au at 2.54", "size_of_the_adatom's_moment_muB": 3.06}, "saddle of the easiest hop": {"place": "a bridge", "nearest_neighbours_A": "2 Au at 2.57, 1 Au at 2.90, 1 Au at 2.92", "size_of_the_adatom's_moment_muB": 3.52}}, "RPBE": {"lowest site": {"nearest_neighbours_A": "1 Au at 2.65, 1 Au at 2.69, 2 Au at 2.70, 1 Au at 2.78, 2 Au at 2.91", "size_of_the_adatom's_moment_muB": 2.31}, "saddle of the easiest hop": {"place": "a bridge", "nearest_neighbours_A": "2 Au at 2.66, 1 Au at 2.95, 1 Au at 2.97", "size_of_the_adatom's_moment_muB": 3.81}}}, "clean_surface": {"work_function_eV": {"r²SCAN+rVV10": 5.1, "PBEsol": 5.15, "RPBE": 4.85}, "top_layer's_d_band_centre_from_the_Fermi_level_eV": {"r²SCAN+rVV10": {"Au": -3.59}}}, "free_atom": {"moment_muB": {"r²SCAN+rVV10": 6.0, "PBEsol": 6.0, "RPBE": 6.0}}, "notes_on_the_results": {"doubts": ["In PBEsol another search's lowest site relaxed into a rearranged structure, 1.51 eV under its own. So its barriers are those of a metastable adatom.", "RPBE converged on a lower saddle than the one given, which the search's last paths don't include, so it may have missed a lower route.", "RPBE converged on a lower minimum than the one given, which the search's last paths don't include, so it may have missed a lower site.", "The search met a structure in which the atom has gone beneath the surface, or displaced or reacted with its atoms, and which is 1.09 eV lower in r²SCAN+rVV10, 1.51 eV lower in PBEsol and 0.83 eV lower in RPBE. So any barriers are those of a metastable adatom, and the barrier to that structure, which wasn't calculated, may be lower.", "The separate search in PBEsol and RPBE gave a lower barrier for exchange with a surface atom. Its saddle isn't quite r²SCAN+rVV10's, so the difference may be a missed path's, and not the functional's.", "The methods give the adatom unlike spins at its lowest site, with 3.9 μB in r²SCAN+rVV10, 3.1 μB in PBEsol and 2.3 μB in RPBE."]}, "run_times": ["r²SCAN+rVV10 relaxation of a bulk metal in the DFT code (1 atoms): 8 s on 8 vCPUs (AMD EPYC).", "r²SCAN+rVV10 relaxation of a clean slab (64 atoms): 360 s on 16 vCPUs (AMD EPYC).", "search for sites and paths on the learned potential PET-MAD-S v1.6.0 (65 atoms): 228 s on 8 vCPUs (AMD EPYC).", "r²SCAN+rVV10 single points that steer the search in the DFT code, 6 runs (65 atoms): 14 to 30 s each on one H100.", "search for sites and paths on the learned potential PET-OMat-S v1.0.0, corrected to the DFT points so far, 16 runs (65 atoms): 73 to 535 s each on 8 vCPUs (AMD EPYC, Intel Xeon).", "r²SCAN+rVV10 points that settle a minimum, and its search for lower states, in the DFT code, 5 runs (65 atoms): 30 to 51 s each on one H100.", "r²SCAN+rVV10 points that settle a saddle, and its search for lower states, in the DFT code, 2 runs (65 atoms): 41 to 43 s each on one H100.", "r²SCAN+rVV10 single point of a clean slab, with the search for lower states, in the DFT code (64 atoms): 600 s on 16 vCPUs (Intel Xeon 6975P-C).", "r²SCAN+rVV10 states of a free atom in the DFT code (1 atoms): 25 s on 8 vCPUs (AMD EPYC).", "r²SCAN+rVV10 single points for the adatom's vibrations in the DFT code, 2 runs (65 atoms): 30 to 49 s each on one H100.", "PBEsol relaxation of a bulk metal in the DFT code (1 atoms): 7 s on 8 vCPUs (AMD EPYC).", "PBEsol relaxation of a clean slab, 2 runs (64 atoms): 19 to 255 s each on 16 vCPUs (AMD EPYC).", "PBEsol single point of a clean slab, with the search for lower states, in the DFT code (64 atoms): 622 s on 16 vCPUs (Intel Xeon).", "PBEsol states of a free atom in the DFT code (1 atoms): 10 s on 8 vCPUs (AMD EPYC).", "PBEsol points that settle a minimum, and its search for lower states, in the DFT code, 5 runs (65 atoms): 27 to 67 s each on one H100.", "PBEsol points that settle a saddle, and its search for lower states, in the DFT code, 2 runs (65 atoms): 38 to 52 s each on one H100.", "PBEsol single points that steer the search in the DFT code, 3 runs (65 atoms): 11 to 14 s each on one H100.", "RPBE relaxation of a bulk metal in the DFT code (1 atoms): 7 s on 8 vCPUs (AMD EPYC).", "RPBE relaxation of a clean slab, 2 runs (64 atoms): 25 to 444 s each on 16 vCPUs (AMD EPYC, Intel Xeon).", "RPBE single point of a clean slab, with the search for lower states, in the DFT code (64 atoms): 649 s on 16 vCPUs (Intel Xeon).", "RPBE states of a free atom in the DFT code (1 atoms): 9 s on 8 vCPUs (AMD EPYC).", "RPBE points that settle a minimum, and its search for lower states, in the DFT code, 5 runs (65 atoms): 29 to 110 s each on one H100.", "RPBE points that settle a saddle, and its search for lower states, in the DFT code, 8 runs (65 atoms): 34 to 90 s each on one H100.", "RPBE single points that steer the search in the DFT code, 6 runs (65 atoms): 13 to 18 s each on one H100.", "r²SCAN+rVV10 relaxation of a clean slab (64 atoms): 10 s on one H100.", "r²SCAN+rVV10 single point of a clean slab, with the search for lower states, in the DFT code (64 atoms): 24 s on one H100.", "PBEsol relaxation of a clean slab (64 atoms): 21 s on one H100.", "PBEsol single point of a clean slab, with the search for lower states, in the DFT code (64 atoms): 21 s on one H100.", "RPBE relaxation of a clean slab (64 atoms): 21 s on one H100.", "RPBE single point of a clean slab, with the search for lower states, in the DFT code (64 atoms): 17 s on one H100."]}